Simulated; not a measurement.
{"formula": "Sb2TeSe2", "space_group": "R3m", "property": "point defect", "of": {"defect": "interstitial H"}, "method": {"name": "DD-RSH-CAM supercell at one k-point, with the atoms held where r²SCAN+rVV10 left them after a search in PBEsol, and corrected for its size", "program": "VASP 6.6.1, with our DFT code for the band gap and the permittivities, and pydefect 0.10.1 for the correction", "known_error": "Hydrogen's levels were 0.13 eV from measured ones on average in eight semiconductors."}, "notes": ["Charges from +1 to −1 were calculated, in a supercell of 50 atoms whose images lie 10.9 Å apart. There, at one mean-value k-point, away from Γ, VASP relaxed 14 defect structures with PBEsol, and then, with r²SCAN+rVV10, the best at each charge that the defect held. A relaxation stops, often at its first step in the second functional, once it is predicted to gain under 4 meV more in the first or 8 meV in the second, and that gain is counted. One that runs out of steps may have up to 50 meV left. The size correction (after Kumagai and Oba) uses a static permittivity of 21 to 189 by axis.", "Only its likeliest places were calculated, so a lower one may have been missed. Only the nearest neighbours are listed, so longer bonds may be left out.", "The remaining notes are on the crystal's structure and ground state.", "The ground state's two gaps alone don't show whether spin–orbit coupling has inverted the bands.", "Without spin–orbit coupling, a narrow gap in r²SCAN+rVV10 of a compound of Sb, Te, Hg or Tl can be too wide as well as too narrow.", "With spin–orbit coupling a gap in r²SCAN+rVV10 is usually too narrow, unless the bands are inverted, so it needn't be nearer the real one than the gap without."], "caution": "Some of these results are doubtful; see the notes after them.", "structure": {"cell": {"a": 4.116, "c": 29.679}, "sites": [["Sb", "3a", 0, 0, 0], ["Sb", "3a", 0, 0, 0.2097], ["Te", "3a", 0, 0, 0.3928], ["Se", "3a", 0, 0, 0.6041], ["Se", "3a", 0, 0, 0.8258]], "relaxed_in": "r²SCAN+rVV10", "starting_structure": "a calculated one from the Materials Project"}, "values": {"host_band_gap_eV": 0.61, "stable_charges": null, "transition_levels": [{"charges": "+1/-1", "above_valence_band_eV": null, "below_conduction_band_eV": null}]}, "ground_state": {"method": "r²SCAN+rVV10", "program": "our DFT code", "energy_above_hull_meV_per_atom": 9, "magnetic_order": "none"}, "notes_on_the_results": {"notes": ["VASP then ran DD-RSH-CAM on two of the defect's structures and on the perfect cell, with the atoms held. Those are the states that were stable in r²SCAN or might become so, and the hybrid hasn't tested any other charge. The valence-band top is the perfect cell's highest level, moved by r²SCAN's step from its k-point to the true top, and the gap of 0.6 eV is DD-RSH-CAM's by our DFT code. These values leave out spin–orbit coupling, which narrows the ground state's gap by 0.33 eV. DD-RSH-CAM's share of exact exchange falls from 100% at short range to 4% at long range, which is the inverse of the crystal's electronic permittivity, and is half way between at 0.4 Å.", "As the Fermi level rises through the gap, the defect's charge seems to go from +1 to −1. (+1/−1) isn't settled: at a charge of 0, its electron might trap itself in so polar a crystal, and no distortion that would trap it was calculated. Whatever that state's energy, the charges +1 and −1 cross 0.37 eV above the valence-band top and 0.24 eV below the conduction-band bottom, so the donor level is at least that deep. The charge of −1 may not be stable at all, since the state at a charge of 0 may lie lower.", "Counting from the valence-band top, the study from r²SCAN+rVV10's energies, in HSE06's gap of 0.6 eV, has (+1/−1) at 0.32 eV. That puts (+1/−1) 0.32 eV below HSE06's conduction-band bottom.", "At a charge of +1, it has 1 Se at 1.53 Å. At a charge of −1, it has 1 Sb at 1.75 Å, and one Sb atom has moved 1.0 Å towards it.", "The remaining notes are on the crystal's structure and ground state.", "Learned potentials relaxed some other structures of this formula and put them higher, and DFT didn't calculate them, so one may still be lower."]}, "run_times": {"this_property": ["Our DFT code, r²SCAN DFPT permittivity and Born charges with their ground state (5 atoms, 338 k-points, 3,267-point k-mesh for the density and further k-points of its own for the field's response): 53 s on 16 vCPUs (AMD EPYC).", "Our DFT code, RPA@r²SCAN dielectric matrix at one q-point with its ground state (5 atoms, 4 k-points, 1,303 empty bands, 150 eV screening cutoff): 13 s on 16 vCPUs (AMD EPYC).", "Our DFT code, DD-RSH-CAM single point (5 atoms, 121 k-points): 40 s on 16 vCPUs (AMD EPYC).", "Our DFT code, DD-RSH-CAM's screened stand-in single point with band energies (5 atoms, 121 k-points, bands at 7 k-points): 2.1 min on 16 vCPUs (AMD EPYC).", "Our DFT code, r²SCAN single point, 2 runs (5 atoms): 7 s (100 k-points) and 10 s (338 k-points) on 4 vCPUs (AMD EPYC).", "Our DFT code, r²SCAN single point with band energies, 4 runs (5 atoms): from 7 s (144 k-points, bands at 4 k-points) to 17 s (200 k-points, bands at 104 k-points) on 4 vCPUs (AMD EPYC), summing to 45 s.", "Our DFT code, HSE06 single point with band energies (5 atoms, 121 k-points, bands at 8 k-points): 1.9 min on 16 vCPUs (AMD EPYC).", "Our DFT code, r²SCAN DFPT Γ-point phonons, permittivity and Born charges with their ground state (5 atoms, 338 k-points, 3,267-point k-mesh for the density and further k-points of its own for the field's response): 74 s on 16 vCPUs (AMD EPYC).", "pydefect, finite-size charge corrections, 16 runs: 2 to 5 s each on 4 vCPUs, summing to 63 s.", "Its runs, timed or not, include those on the perfect crystal, and the semilocal search for the defect's structures."]}}